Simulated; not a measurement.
{"material": "amorphous Sn₇₄Zn₁₇Ge₉ oxide", "family": "amorphous oxide semiconductors", "design": {"base": "Sn", "second": "Zn", "second_percent": 17, "third": "Ge", "third_percent": 9, "fourth": null, "fourth_percent": 0}, "nominal_atomic_percent": {"Ge": 3.18, "O": 64.66, "Sn": 26.15, "Zn": 6.01}, "method": "One cell of this glass, which learned potentials quenched from the melt and DFT then relaxed. One cell's values scatter about the glass's. Springs kept the hot anions from pairing. So fast a quench leaves more disorder than a real glass has, and the composition may really crystallise or unmix. VASP then calculated the cells in r²SCAN+rVV10 at one k-point, without spin. A cell counts as relaxed if no force is over 0.15 eV/Å. A learned potential proposes how the ions follow a strain or a field, and directions in which it slides are pinned. That can leave one cell's modulus a fifth too high. The moduli are Voigt's averages, an upper bound. Neighbours are counted within 1.32 times the cation's usual distance to its three nearest anions, and their means are over the cations. The mean bond length averages each kind of bond's median. The formation energy is from the elements' crystals and molecules, whose runs had their own cutoff and k-meshes, with no correction. The electrons' responses are plain r²SCAN's. ε∞ is from our DFT code, by perturbation theory on a 3×3×3 mesh, with the cells as VASP had relaxed them. The ions' part of κ is VASP's, with Born charges from a finite field at one k-point. The spectrum is VASP's, of independent electrons on a 3×3×3 mesh, with the empty bands raised by HSE06's shift. Tauc's line is fitted where α is 30,000 to 200,000 per cm, and no gap is given where it ends well below the cells' lowest transitions. The index is at 633 nm, from our DFT code's ε∞, with that spectrum's dispersion.", "check_against_measurements": {"summary": "Against measurements on dense films and bulk glasses of oxides and oxynitrides, this method's mean error, and its root-mean-square error in a change, were: density 1% low and 5% (45 cases); Young's modulus 18% low and 21% (29 cases); index 1% high and 3% (34 cases); dielectric constant κ 3% low and 37% (76 cases); Tauc gap 13% low and 23% (31 cases, and 1 with no value). Over amorphous materials of all sorts, they were 1% high and 2% for 50 bond lengths, and 1% high and 13% for 53 coordination numbers. No formation energy or thermal conductivity was compared. Those cases had ε∞ from VASP's finite field at one k-point, so the index and κ with our DFT code's ε∞ haven't been compared with measurements.", "properties": {"density": {"bar": "met", "least_change_taken_as_resolved": "12%"}, "Young's modulus": {"bar": "missed, with an error in a change of 21% (23% among films), against a bar of 11% and 64% for predicting no change", "least_change_taken_as_resolved": "26%"}, "refractive index": {"bar": "missed, with an error in a change of 4.1% among films, against a bar of 3.5% and 19% for predicting no change", "least_change_taken_as_resolved": "7%"}, "dielectric constant κ": {"bar": "missed, with an error in a change of 37% (45% among films), against a bar of 15% and 90% for predicting no change", "least_change_taken_as_resolved": "57%"}, "mean bond length": {"bar": "missed, with an error in a change of 2.7% among films, against a bar of 2% and 22% for predicting no change", "least_change_taken_as_resolved": "4%"}, "mean coordination number": {"bar": "missed, with an error in a change of 13% (15% among films), against a bar of 10% and 69% for predicting no change", "least_change_taken_as_resolved": "17%"}}}, "atoms_in_the_cell": {"Ge": 3, "O": 64, "Sn": 26, "Zn": 6}, "density_g_per_cm3": 6.143, "youngs_modulus_gpa": 96.014, "mean_coordination": 5.486, "mean_bond_length_angstrom": 2.041, "formation_energy_ev_per_atom": -1.726, "static_dielectric_constant": 14.251, "refractive_index": 2.067, "bulk_modulus_gpa": 91.936, "shear_modulus_gpa": 36.206, "electronic_dielectric_constant": 4.079, "hse06_gap_between_levels_at_gamma_ev": 2.49, "failures": [], "structure_from_the_learned_potential": {"cubic_cell_side_angstrom": 10.853, "positions_angstrom": {"Ge": [[1.511, 6.779, 5.544], [6.63, 0.936, 1.59], [0.395, 1.559, 0.807]], "O": [[1.703, 0.487, 1.13], [1.142, 3.133, 0.378], [4.302, 9.677, 4.944], [5.422, 8.533, 2.44], [9.929, 8.549, 4.246], [1.833, 7.343, 3.857], [6.876, 0.087, 6.661], [6.848, 4.489, 9.852], [2.663, 1.311, 3.843], [9.039, 8.305, 6.832], [8.393, 5.949, 1.113], [4.528, 4.24, 6.746], [8.286, 3.589, 2.868], [3.301, 7.392, 5.814], [3.201, 5.007, 0.871], [2.786, 4.039, 3.899], [7.442, 6.227, 4.072], [4.677, 1.27, 5.656], [3.824, 2.544, 1.518], [3.474, 6.88, 8.564], [10.319, 5.137, 7.954], [4.666, 6.264, 3.331], [9.458, 0.454, 5.274], [8.396, 4.805, 6.188], [10.721, 2.253, 2.346], [10.659, 6.077, 5.103], [1.858, 3.813, 8.831], [2.843, 9.475, 2.664], [3.15, 10.184, 7.368], [0.761, 7.878, 6.825], [7.761, 2.316, 5.115], [9.364, 3.831, 10.278], [3.67, 7.696, 0.411], [6.016, 8.228, 6.871], [4.135, 10.675, 0.439], [9.93, 8.576, 9.688], [4.099, 1.852, 9.427], [0.821, 6.406, 9.714], [9.984, 0.779, 10.76], [8.826, 10.787, 8.264], [5.403, 0.726, 2.911], [7.148, 8.841, 9.63], [10.713, 3.078, 4.673], [10.409, 10.456, 2.561], [8.128, 8.225, 1.759], [6.06, 4.86, 1.727], [0.529, 7.922, 1.412], [8.051, 0.781, 2.674], [10.063, 2.679, 7.34], [2.276, 2.081, 6.296], [7.288, 9.458, 4.34], [0.415, 10.693, 7.385], [4.333, 4.454, 9.472], [1.458, 1.083, 9.372], [8.51, 6.483, 8.933], [1.752, 5.173, 6.363], [6.814, 10.313, 0.765], [6.167, 7.138, 0.287], [1.307, 9.909, 4.888], [1.659, 9.412, 9.707], [5.409, 3.639, 4.096], [6.732, 2.329, 0.594], [7.352, 2.736, 7.98], [4.629, 9.409, 9.185]], "Sn": [[10.466, 9.634, 5.951], [4.14, 8.388, 7.425], [8.651, 9.672, 2.944], [7.774, 4.074, 0.801], [1.785, 7.759, 10.802], [3.415, 0.584, 2.137], [3.155, 5.046, 7.891], [3.853, 3.072, 5.343], [10.347, 7.153, 8.278], [6.568, 6.8, 2.329], [4.222, 4.419, 2.501], [8.246, 7.521, 10.664], [8.458, 1.432, 6.904], [0.886, 9.033, 2.999], [3.862, 8.042, 3.752], [2.801, 0.218, 5.602], [10.703, 10.485, 9.299], [3.186, 0.002, 9.413], [8.386, 4.407, 8.551], [10.486, 4.351, 6.127], [5.975, 10.825, 4.829], [7.267, 4.246, 4.538], [7.436, 9.298, 7.754], [5.323, 9.026, 0.268], [3.055, 3.246, 10.562], [9.303, 1.96, 3.737]], "Zn": [[1.372, 2.825, 3.47], [8.91, 7.017, 5.061], [1.088, 2.146, 7.818], [4.598, 6.023, 10.595], [0.308, 4.492, 10.014], [5.759, 2.944, 9.163]]}}, "structure_relaxed_by_dft": {"cubic_cell_side_angstrom": 10.847, "positions_angstrom": {"Ge": [[1.517, 6.773, 5.539], [6.625, 0.943, 1.582], [0.382, 1.558, 0.8]], "O": [[1.691, 0.486, 1.145], [1.137, 3.135, 0.384], [4.312, 9.684, 4.945], [5.423, 8.538, 2.447], [9.925, 8.541, 4.244], [1.829, 7.344, 3.85], [6.855, 0.081, 6.671], [6.841, 4.506, 9.853], [2.662, 1.326, 3.845], [9.037, 8.292, 6.828], [8.416, 5.947, 1.114], [4.521, 4.263, 6.709], [8.263, 3.587, 2.876], [3.305, 7.39, 5.813], [3.194, 5.014, 0.853], [2.765, 4.052, 3.88], [7.427, 6.219, 4.071], [4.671, 1.291, 5.656], [3.822, 2.55, 1.51], [3.465, 6.876, 8.565], [10.311, 5.123, 7.956], [4.648, 6.268, 3.325], [9.45, 0.454, 5.266], [8.385, 4.796, 6.184], [10.687, 2.249, 2.339], [10.648, 6.078, 5.12], [1.859, 3.808, 8.823], [2.844, 9.477, 2.665], [3.158, 10.183, 7.366], [0.772, 7.873, 6.826], [7.724, 2.299, 5.115], [9.352, 3.808, 10.271], [3.692, 7.684, 0.417], [6.018, 8.184, 6.886], [4.118, 10.659, 0.443], [9.946, 8.568, 9.687], [4.101, 1.839, 9.435], [0.831, 6.394, 9.699], [9.965, 0.772, 10.742], [8.842, 10.764, 8.238], [5.396, 0.732, 2.904], [7.172, 8.838, 9.624], [10.696, 3.082, 4.666], [10.399, 10.441, 2.536], [8.122, 8.227, 1.768], [6.056, 4.869, 1.721], [0.54, 7.916, 1.394], [8.039, 0.777, 2.68], [10.051, 2.668, 7.33], [2.267, 2.087, 6.298], [7.278, 9.46, 4.354], [0.438, 10.684, 7.379], [4.34, 4.436, 9.455], [1.457, 1.082, 9.38], [8.515, 6.477, 8.938], [1.752, 5.159, 6.362], [6.807, 10.318, 0.742], [6.179, 7.143, 0.283], [1.306, 9.91, 4.881], [1.673, 9.397, 9.7], [5.389, 3.635, 4.082], [6.734, 2.339, 0.582], [7.35, 2.723, 8.001], [4.648, 9.406, 9.177]], "Sn": [[10.463, 9.629, 5.947], [4.142, 8.382, 7.424], [8.646, 9.666, 2.963], [7.778, 4.083, 0.806], [1.81, 7.737, 10.788], [3.409, 0.592, 2.138], [3.159, 5.04, 7.887], [3.824, 3.08, 5.327], [10.348, 7.145, 8.271], [6.559, 6.808, 2.33], [4.21, 4.428, 2.487], [8.262, 7.523, 10.669], [8.442, 1.425, 6.905], [0.887, 9.03, 2.986], [3.862, 8.052, 3.754], [2.798, 0.224, 5.604], [10.704, 10.473, 9.291], [3.188, 10.844, 9.41], [8.376, 4.405, 8.551], [10.489, 4.347, 6.127], [5.975, 0.003, 4.824], [7.24, 4.24, 4.544], [7.432, 9.28, 7.745], [5.324, 9.025, 0.266], [3.045, 3.245, 10.55], [9.284, 1.964, 3.741]], "Zn": [[1.352, 2.835, 3.44], [8.897, 7.004, 5.062], [1.07, 2.136, 7.818], [4.64, 6.004, 10.574], [0.303, 4.487, 10.007], [5.771, 2.913, 9.209]]}}, "run_times": ["r²SCAN response to a field in our DFT code, 4 runs (99 atoms): 25 to 37 s each on one H100."]}